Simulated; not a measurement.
{"formula": "AgZnMn4Se8", "space_group": "F-43m", "property": "Bader charges", "method": {"name": "r²SCAN, with Bader's analysis of the density", "program": "our DFT code", "known_error": "In our tests on over 100 crystals, our DFT code's and VASP's mean charges of an element differed by 0.01 e in the median, and by about 0.3 e at most, in perchlorates, where our DFT code's match a calculation with all the electrons."}, "notes": ["Sites are numbered by element in the order of the structure's list, and are given only where an element's atoms differ by 0.05 e or more.", "A Bader charge is not an oxidation state: in a salt it's usually smaller, and in an alloy it also counts how the atoms share the space.", "Our own script averages the atoms' charges, and gives any maximum of the density on a bond between two like atoms of a non-metal or metalloid to those atoms.", "Electrons between the atoms, as in an electride, count as an atom's unless the density has a maximum there.", "The remaining notes are on the crystal's structure and ground state.", "Without a U, r²SCAN can turn an insulating sulfide or selenide with moments into a metal, as r²SCAN did GaV₄S₈ in our tests, though most such metals had no gap in HSE06 either.", "r²SCAN can give a metal moments that are too large, or that the real one lacks, and can choose the wrong order."], "caution": "The crystal's structure or ground state is in some doubt; see the notes after the results.", "structure": {"cell": {"a": 10.707}, "sites": [["Ag", "4a", 0, 0, 0], ["Zn", "4c", 0.25, 0.25, 0.25], ["Mn", "16e", 0.6258, 0.6258, 0.6258], ["Se", "16e", 0.3833, 0.3833, 0.3833], ["Se", "16e", 0.8628, 0.8628, 0.8628]], "relaxed_in": "r²SCAN", "starting_structure": "a calculated one, made by putting other elements into a structure from the Materials Project or the Crystallography Open Database and relaxing it with the learned potential PET-OMat"}, "values": {"mean_charges_e": {"Ag": 0.34, "Zn": 0.82, "Mn": 1.2, "Se": -0.75}, "charges_of_unlike_sites_e": {"Se1": -0.82, "Se2": -0.68}, "mean_basin_volumes_Å3": {"Ag": 22.3, "Zn": 15.4, "Mn": 11.2, "Se": 28.1}}, "ground_state": {"method": "r²SCAN", "program": "our DFT code", "energy_above_hull_meV_per_atom": 16, "magnetic_order": "ferromagnetic"}, "notes_on_the_results": {"notes": ["The remaining notes are on the crystal's structure and ground state.", "The Mn ions lie on a symmetry axis and, by a rough count from the net moment, may have their d level partly filled, and no run started from a Jahn–Teller distortion that alternates from ion to ion. So r²SCAN could have missed a gap that needs such a distortion, or an order of the orbitals or charges."]}, "run_times": {"this_property": ["Our DFT code, r²SCAN single point with Bader charges (14 atoms, 7×7×7 k-mesh, spin-polarised): 37 s on 16 vCPUs (AMD EPYC)."]}}